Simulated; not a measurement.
{"formula": "SnRuSbO6", "space_group": "P4_2nm", "property": "orbital make-up of the electronic states", "method": {"name": "r²SCAN, with Löwdin's projections of the states", "program": "our DFT code", "known_error": "In our tests on 61 crystals, our DFT code and VASP agreed within 0.05 eV on a centre and 1 point on a share nine times in ten, but another choice of orbitals often changes a share by 10 to 60% of itself, and typically moves a centre by 0.1 eV, or by 0.3 for an early metal's d and 0.7 for a metal's p."}, "notes": ["Our DFT code projects the states on free atoms' orbitals, made orthogonal by Löwdin's method, and our own script averages over energy, so counts and shares are approximate.", "A shell's centre is the mean energy of the middle 80% of its filled states, over all its element's atoms, and its marks are the means around their 10% and 90% points. Its count includes its share of the bonds, so a formally empty shell has one too.", "What a shell has below the lowest energy that is counted, as in the 2s bands of N, O and F, is left out, so its count can be short.", "Energies are from the valence-band top, and states are counted down to −12 eV, or −17 for Sn 5s and Sb 5s. A shell may have gaps between its marks, so its centre is a mean and needn't be a level. Weight in a distant band can pull a mark far out, and the centre too.", "The shares of the highest filled and the lowest empty state are means over any states that are degenerate with them. Those within 0.3 eV can differ, since a flatter band nearby can outweigh that state.", "The rest of the states lies in shells that aren't named, such as most elements' outer s, or in no orbital, as between the atoms. Most metals' empty p shells aren't projected on, so their neighbours' counts and shares take in part of that weight.", "These states are calculated without spin–orbit coupling, which would split Sb 5p and Sn 5p.", "The remaining notes are on the crystal's structure and ground state.", "The magnetic orders were compared without spin–orbit coupling, which is strong on Ru, and can change which is lowest.", "r²SCAN can choose the wrong magnetic order, or give one to a crystal that really has none."], "caution": "The crystal's structure or ground state is in some doubt; see the notes after the results.", "structure": {"cell": {"a": 4.674, "c": 9.517}, "sites": [["Sn", "2a", 0, 0, 0], ["Ru", "2a", 0, 0, 0.3327], ["Sb", "2a", 0, 0, 0.6664], ["O", "4c", 0.1898, 0.1898, 0.5029], ["O", "4c", 0.1976, 0.1976, 0.1663], ["O", "4c", 0.1947, 0.1947, 0.8294]], "relaxed_in": "r²SCAN", "starting_structure": "a calculated one from the Alexandria database"}, "values": {"filled_shells": {"Sn 5s": {"electrons_per_atom": 0.6, "centre_eV": -8.77, "lower_mark_eV": -10.8, "upper_mark_eV": -4.0}, "Sn 5p": {"electrons_per_atom": 0.9, "centre_eV": -6.52, "lower_mark_eV": -8.3, "upper_mark_eV": -4.0}, "Ru 4d": {"electrons_per_atom": 6.2, "centre_eV": -2.62, "lower_mark_eV": -7.0, "upper_mark_eV": -0.4}, "Sb 5s": {"electrons_per_atom": 0.8, "centre_eV": -10.26, "lower_mark_eV": -11.1, "upper_mark_eV": -4.4}, "Sb 5p": {"electrons_per_atom": 1.1, "centre_eV": -7.07, "lower_mark_eV": -8.5, "upper_mark_eV": -4.3}, "O 2p": {"electrons_per_atom": 5.0, "centre_eV": -5.08, "lower_mark_eV": -8.3, "upper_mark_eV": -3.0}}, "shares_within_0.3_eV_of_the_valence_band_top_percent": {"Ru 4d": 72, "O 2p": 23, "Sb 5p": 1, "Sn 5p": 1, "Sb 5s": 1, "Sn 5s": 1, "the rest": 1}, "shares_within_0.3_eV_of_the_conduction_band_bottom_percent": {"Sb 5s": 22, "O 2p": 21, "Sn 5s": 17, "Ru 4d": 7, "the rest": 32}, "shares_of_the_highest_filled_state_percent": {"Ru 4d": 71, "O 2p": 27, "the rest": 1}, "shares_of_the_lowest_empty_state_percent": {"Sb 5s": 24, "Sn 5s": 19, "O 2p": 18, "the rest": 38}}, "ground_state": {"method": "r²SCAN", "program": "our DFT code", "energy_above_hull_meV_per_atom": 19, "magnetic_order": "antiferromagnetic", "kind_of_order_is_decided_in_this_method": false}, "notes_on_the_results": {"notes": ["The remaining notes are on the crystal's structure and ground state.", "The magnetic order is undecided, since the lowest states are too close to rank with confidence.", "The gap depends on the order: in r²SCAN and on the same k-points, another state, with a net moment of 1.0 μB per formula unit, has a gap that is 0.15 eV narrower.", "The ground state's band edges weren't searched for again with spin–orbit coupling, so its gap with that may be too wide.", "Without a U, the gap in r²SCAN of a compound with moments on an open d shell can be several times too narrow."]}, "run_times": {"this_property": ["Our DFT code, r²SCAN single point with density of states (36 atoms, 54 k-points, 432-point k-mesh for the density of states, spin-polarised): 3.7 min on 16 vCPUs (AMD EPYC)."]}}